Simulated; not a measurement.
{"formula": "GeAs2Te4", "space_group": "R-3m", "property": "Raman spectrum", "method": {"name": "harmonic modes at Γ, from force constants by displacements in r²SCAN+rVV10, and Born charges and Raman tensors by perturbation theory in r²SCAN, with Placzek's formula for a powder's areas at 532 nm and 300 K, off resonance", "program": "The DFT code, with our own scripts for the modes, their symmetries and their areas", "known_error": "In our tests on 40 insulators, half of 110 measured Raman lines were met within 1.4%, and nine in ten within 7%; none of those crystals had an imaginary mode at Γ."}, "notes": ["Strongest means of largest area. Widths aren't calculated, and a narrow line may stand taller.", "Only a few kinds of bond are examined in naming a mode's motion, so it may also stretch others.", "The values leave out spin–orbit coupling.", "The remaining notes are on the crystal's structure and ground state.", "The ground state's two gaps alone don't show whether spin–orbit coupling has inverted the bands.", "With spin–orbit coupling a gap in r²SCAN+rVV10 is usually too narrow, unless the bands are inverted, so it needn't be nearer the real one than the gap without."], "caution": "Some of these results are doubtful; see the notes after them.", "structure": {"cell": {"a": 4.094, "c": 39.769}, "sites": [["Ge", "3a", 0, 0, 0], ["As", "6c", 0, 0, 0.4237], ["Te", "6c", 0, 0, 0.1295], ["Te", "6c", 0, 0, 0.2896]], "relaxed_in": "r²SCAN+rVV10", "starting_structure": "a calculated one from the Materials Project"}, "values": {"lines_allowed_by_symmetry": 6, "strongest_line_cm-1": null, "strongest_line_percent_of_area": null, "strongest_line_efficiency_1e-9_per_cm_per_sr": null, "total_efficiency_1e-9_per_cm_per_sr": null, "lines": [{"frequency_cm-1": 39, "symmetry": "Eg", "area_percent_of_strongest": null, "kinetic_energy_and_motion": "Te 52%, As 48%"}, {"frequency_cm-1": 59, "symmetry": "A1g", "area_percent_of_strongest": null, "kinetic_energy_and_motion": "Te 72%, As 28%"}, {"frequency_cm-1": 109, "symmetry": "Eg", "area_percent_of_strongest": null, "kinetic_energy_and_motion": "Te 100%"}, {"frequency_cm-1": 117, "symmetry": "Eg", "area_percent_of_strongest": null, "kinetic_energy_and_motion": "As 52%, Te 48%; stretches As–Te"}, {"frequency_cm-1": 124, "symmetry": "A1g", "area_percent_of_strongest": null, "kinetic_energy_and_motion": "Te 100%"}, {"frequency_cm-1": 197, "symmetry": "A1g", "area_percent_of_strongest": null, "kinetic_energy_and_motion": "As 72%, Te 28%; stretches As–Te"}], "optical_modes_by_where_symmetry_allows_them": {"Raman": "3A1g + 3Eg", "infrared": "3A2u + 3Eu"}, "mean_electronic_permittivity": 65.56}, "ground_state": {"method": "r²SCAN+rVV10", "program": "dft", "energy_above_hull_meV_per_atom": 22, "magnetic_order": "none"}, "notes_on_the_results": {"notes": ["In r²SCAN+rVV10 the crystal has almost no gap, so any laser would be in resonance.", "In r²SCAN+rVV10 the least direct gap is only 0.48 eV, under our limit of 0.7 eV, below which a response of third order depends strongly on the gap, and may not be converged. So the lines' areas are unsettled, and nothing that rests on them counts as a value.", "Its lines under 50 cm⁻¹ aren't counted among the strongest, in the shares or in the efficiencies. They lie close to the laser's own line, and their areas go nearly as the inverse square of an unsure frequency. As calculated, and in percent of the strongest line above 50 cm⁻¹, the area is 18 at 39 cm⁻¹.", "By the unsettled areas, the line of largest area above 50 cm⁻¹, at 117 cm⁻¹ and of symmetry Eg, has an efficiency of 12281931 × 10⁻⁹ per cm and steradian, and 49% of the area of all the lines above 50 cm⁻¹. Together, they have 25246942 × 10⁻⁹ per cm and steradian.", "With a least direct gap of only 0.48 eV in r²SCAN+rVV10, the Raman strengths are rough, and in our test a gap of 1.2 eV gave ZnO the wrong strongest line. They grow fast as a gap narrows, so any error in the gap shows in them, and a laser of 2.33 eV that is near the real gap, or above it, gives other strengths, by resonance.", "An imaginary frequency means that in r²SCAN+rVV10 the crystal would distort along that vibration. Moving the atoms along the vibration at 64i cm⁻¹ would lower the space group to Cm or C2, or further, depending on how its components are combined.", "An imaginary mode, Eu at 64i cm⁻¹, isn't Raman-active, and so isn't among the lines.", "Its harmonic spectrum, by frozen waves, has a mode of 72i cm⁻¹ at Γ, so the crystal may distort at 0 K, and all of this is for the undistorted structure.", "The remaining notes are on the crystal's structure and ground state.", "In r²SCAN+rVV10, a gap as narrow as this crystal's is often half the real one, or less."]}, "run_times": {"this_property": ["r²SCAN+rVV10 finite-difference Γ-point phonons with their ground state (7 atoms, 256 k-points): 50 s on 16 vCPUs (AMD EPYC).", "r²SCAN DFPT permittivity and Born charges with their ground state (7 atoms, 256 k-points, 484-point k-mesh for the density and further k-points of its own for the field's response): 11 min on 16 vCPUs (Intel Xeon).", "r²SCAN DFPT Raman tensors and χ⁽²⁾ with their ground state (7 atoms, 64 k-points, 5,488-point k-mesh for the density and further k-points of its own for the field's response): 40 min on 16 vCPUs (AMD EPYC).", "Together these used 14 vCPU-hours."]}}